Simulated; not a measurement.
{"subject": "SiGe with N on 0.926% of the Ge sites (2.2×10²⁰ cm⁻³)", "series": ["Dopants on 0.926% of the Ge sites of SiGe (2.2×10²⁰ cm⁻³)", "N on Ge in SiGe"], "host": {"name": "SiGe", "space_group": "F-43m", "conventional_vectors_ang": {"a": [5.547, 0.0, 0.0], "b": [0.0, 5.547, 0.0], "c": [0.0, 0.0, 5.547]}, "about": "Its lattice was relaxed beforehand in our DFT code, with r²SCAN. It's an ordered model of an alloy whose real crystals are usually disordered.", "conduction_edge_at": "0.83 of the way from Γ to X", "valence_edge_at": "Γ"}, "cell": {"about": "One neutral dopant in a periodic cell with the undoped lattice, so the dopants form an ordered array, all of them substitutional, with no pairs, clusters or compensating defects. It doesn't show whether so much can be dissolved, or how much of it would be active in a real sample. In particular, one neutral dopant can't form a negative DX centre by taking another's electron.", "formula": "Ge107Si108N", "nearest_dopants_apart_ang": 16.6, "vectors_ang": [[16.64, 0.0, 0.0], [0.0, 16.64, 0.0], [0.0, 0.0, 16.64]]}, "structure": {"method": "r²SCAN in VASP 6.6.1 (our patched build), on a k-mesh of 3×3×3, through Γ, with our own optimiser. PBEsol first relaxed 6 starts with no symmetry in a cell of 64 atoms: the dopant on its site, with its neighbours moved out or in, with a bond broken in either of two ways, and shaken. r²SCAN then relaxed the lowest few there, each with the symmetry that it nearly had, and the best once more with no symmetry and a bond stretched. The lowest, and up to three others that might be lower at this concentration, were then relaxed in this cell. A form with less symmetry is taken only if it's lower by about 0.03 eV. In r²SCAN, a dopant whose valence differs from the replaced atom's began with a moment, and unless one is given lost it, or was lower without it. A hybrid's own relaxation, which wasn't run, might trap a carrier that this leaves free.", "site": "Ge site, beside 4 Si", "point_group": "3m", "keeps_the_site's_symmetry": false, "dopant's_move_ang": 0.63, "bonds_ang": ["Si 1.843", "Si 1.843", "Si 1.843", "Si 3.180"], "moment_bohr_magnetons": 1.0, "the_replaced_atom's_bonds_ang": ["Si 2.402", "Si 2.402", "Si 2.402", "Si 2.402"], "atoms_near_the_dopant_ang": ["N 0.000 0.000 0.000", "Si -0.867 -0.867 1.377", "Si -0.867 1.377 -0.867", "Si 1.377 -0.867 -0.867", "Si 1.836 1.836 1.836", "Ge 0.328 -2.401 -2.401", "Ge -2.401 0.328 -2.401", "Ge -2.401 -2.401 0.328", "Ge 0.372 2.996 -2.289", "Ge 0.372 -2.289 2.996", "Ge 2.996 0.372 -2.289", "Ge 2.996 -2.289 0.372", "Ge -2.289 0.372 2.996", "Ge -2.289 2.996 0.372", "Si -3.820 -1.048 -1.048", "Si -1.048 -3.820 -1.048", "Si -1.048 -1.048 -3.820"], "other_forms": [{"energy_over_it_eV": 0.42, "site": "Ge site, beside 4 Si", "point_group": "-43m", "keeps_the_site's_symmetry": true, "dopant's_move_ang": 0.0, "bonds_ang": ["Si 2.038", "Si 2.038", "Si 2.038", "Si 2.038"]}]}, "lattice_strain": {"method": "r²SCAN in VASP 6.6.1 (our patched build): the doped cell's stress, less the undoped cell's and corrected for the plane waves' cutoff and the forces left on its atoms, over the host's stiffness. This is the strain that would free the cell, to first order, averaged over the dopant's orientations. It includes the free carriers' own effect. The bands below are at the undoped lattice, and the gap's further change is the undoped host's under this strain, in r²SCAN.", "known_error": "Against measured lattices, for 17 dopants in Si, Ge, diamond, GaAs, GaSb and two oxides, the median error in the strain over the dopants' density was 0.25 Å³, or 9%, with every sign right, which passed our check. In those oxides, Nb's in SrTiO₃ was 1% too large, and Sn's in In₂O₃ 37% too small. It has no layered host.", "mean_linear_strain_percent": -0.148, "linear_strain_over_the_dopants'_density_ang3": -6.82, "gap's_further_change_eV": -0.007}, "bands": {"method": "Each method is a self-consistent run in VASP 6.6.1 (our patched build) on the structure above, with a Gaussian smearing of 0.08 eV and no spin–orbit coupling. Our own script unfolds its orbitals by projecting them on the host's Bloch states. A doped cell's band edge is where most of the weight of the host's edge state has gone, so the dopant's own states may lie in the gap beyond it. Where the dopant splits degenerate states, an edge or valley is the mean of those that fold onto one k-point of the cell. Changes are from the same cell with no dopant, and an edge's own shift is against the mean potential at the cores of the host's atoms beyond the dopant's neighbours. A share on an atom is that of the weight within all the atoms' spheres. Carriers count as free where over half of their orbital (or 35%, if that gives a whole number of them) lies on the host's few states nearest the edge, or nearly all on its nearest dozen, and the edge itself holds some. Two filled orbitals that share one such state evenly count as one. The plane waves reach 430 eV, with the PAW files Ge_GW, N_GW and Si_GW. Levels are from the doped cell's valence edge, and their ranges are over the k-points that were run. The dopant's own are the states with over a quarter of their weight on it, within the energies that were looked at. For these levels, an edge that isn't well defined is taken as the undoped cell's, aligned by the potential at the cores, or, in a cell with no free carriers or partly filled band, as its lowest empty level, if that is higher.", "known_error": "Which of a dopant's carriers are bound, and its own levels, weren't checked against measurements, and one dopant in a cell can't be a mixture of charge states. Mo on 6.25% of In₂O₃'s In sites has no free electrons here in HSE06, though measured Mo-doped films have 2 to 5×10²⁰ cm⁻³. In our tests on F in ZnO and Al in Si, a cutoff of 620 eV with finer grids moved the meta-GGAs' change of gap, Fermi level and mass by at most 1%. For Al in 54 atoms of Si, a finer k-mesh moved HSE06's by 3%, 1% and under 1%. The array's shape matters. For 147 dopants in two shapes of cell, scaled to one concentration, r²SCAN's change of gap differed by a median of 0.012 eV (28% of it), and for one in ten by over 0.04 eV, or more than its own size.", "r²SCAN, a meta-GGA": {"k_mesh": "3×3×3, through Γ", "spin": "It was started with a moment, and the array's moments are all parallel. An edge's level is the two spins' mean.", "outcome": "It gives no free carriers.", "moment_bohr_magnetons": {"cell": 1.0, "in_the_dopant's_sphere": 0.05, "in_its_neighbours'": 0.24}, "undoped_gap_eV": 0.774, "gap_change_eV": 0.002, "conduction_edge": {"shift_eV": -0.013, "weight_kept_percent": 73, "on_the_dopant_percent": 1.3, "split_in_the_minority_spin_between": [{"shift_eV": -0.102, "weight_percent": 26}, {"shift_eV": 0.001, "weight_percent": 47}, {"shift_eV": 0.115, "weight_percent": 24}], "minority_spin_over_majority_eV": -0.045}, "valence_edge": {"shift_eV": -0.014, "weight_kept_percent": 95, "on_the_dopant_percent": 0.5, "minority_spin_over_majority_eV": -0.011}, "gap_between_the_cell's_filled_and_empty_bands_at_the_k_points_run_eV": 0.503, "next_valleys": [{"band": "conduction", "at": "L", "from_the_edge_when_undoped_eV": 0.421, "change_eV": 0.003}], "conduction_band_at_the_level_that_one_electron_for_each_dopant_would_reach": {"slope_over_the_undoped_band's": 0.89, "at_each_pair_of_k_points": [0.85, 0.92], "with_only_the_seven_nearest_put_down_to_the_array": 0.89, "with_the_array's_own_slowing": 0.8, "weight_kept_percent": 86, "on_the_dopant_percent": 0.4, "on_the_replaced_atom_when_undoped_percent": 0.5}, "impurity_bands_in_the_gap": [{"spin": "minority", "mean_eV": 0.7, "range_eV": [0.55, 0.74], "filled_percent": 0, "on_the_dopant_percent": 9, "on_its_neighbours_percent": 29, "can_hold_electrons": 1}], "energies_looked_at_eV": [-1.1, 2.4], "notes": ["The cell's own gap is narrower than that between these edges, since other states lie between them."]}, "TASK, a meta-GGA made for band gaps": {"k_mesh": "3×3×3, through Γ", "spin": "It was started with a moment, and the array's moments are all parallel. An edge's level is the two spins' mean.", "outcome": "It gives no free carriers.", "moment_bohr_magnetons": {"cell": 1.0, "in_the_dopant's_sphere": 0.05, "in_its_neighbours'": 0.29}, "undoped_gap_eV": 1.106, "conduction_edge": {"note": "It isn't well defined, since the dopant spreads its weight over levels that lie well apart.", "split_in_the_minority_spin_between": [{"shift_eV": -0.127, "weight_percent": 23}, {"shift_eV": 0.002, "weight_percent": 47}, {"shift_eV": 0.108, "weight_percent": 27}]}, "valence_edge": {"shift_eV": -0.014, "weight_kept_percent": 95, "on_the_dopant_percent": 0.5, "split_in_the_majority_spin_between": [{"shift_eV": -0.032, "weight_percent": 64}, {"shift_eV": 0.04, "weight_percent": 31}], "minority_spin_over_majority_eV": -0.013}, "gap_between_the_cell's_filled_and_empty_bands_at_the_k_points_run_eV": 0.806, "next_valleys": [{"band": "conduction", "at": "L", "from_the_edge_when_undoped_eV": 0.541, "change_eV": null}], "impurity_bands_in_the_gap": [{"spin": "minority", "mean_eV": 1.01, "range_eV": [0.86, 1.04], "filled_percent": 0, "on_the_dopant_percent": 9, "on_its_neighbours_percent": 30, "can_hold_electrons": 1}], "energies_looked_at_eV": [-1.1, 2.8]}, "LAK, a meta-GGA made for gaps and bonding": {"k_mesh": "3×3×3, through Γ", "spin": "It was started with a moment, and the array's moments are all parallel. An edge's level is the two spins' mean.", "outcome": "It gives no free carriers.", "moment_bohr_magnetons": {"cell": 1.0, "in_the_dopant's_sphere": 0.06, "in_its_neighbours'": 0.26}, "undoped_gap_eV": 1.112, "gap_change_eV": -0.004, "conduction_edge": {"shift_eV": -0.014, "weight_kept_percent": 74, "on_the_dopant_percent": 1.4, "split_in_the_minority_spin_between": [{"shift_eV": -0.1, "weight_percent": 27}, {"shift_eV": 0.004, "weight_percent": 47}, {"shift_eV": 0.113, "weight_percent": 23}], "minority_spin_over_majority_eV": -0.041}, "valence_edge": {"shift_eV": -0.01, "weight_kept_percent": 95, "on_the_dopant_percent": 0.5, "split_in_the_majority_spin_between": [{"shift_eV": -0.026, "weight_percent": 64}, {"shift_eV": 0.04, "weight_percent": 31}], "minority_spin_over_majority_eV": -0.01}, "gap_between_the_cell's_filled_and_empty_bands_at_the_k_points_run_eV": 0.836, "next_valleys": [{"band": "conduction", "at": "L", "from_the_edge_when_undoped_eV": 0.451, "change_eV": 0.052}], "impurity_bands_in_the_gap": [{"spin": "minority", "mean_eV": 1.04, "range_eV": [0.89, 1.08], "filled_percent": 0, "on_the_dopant_percent": 9, "on_its_neighbours_percent": 28, "can_hold_electrons": 1}], "energies_looked_at_eV": [-1.1, 2.7], "notes": ["The cell's own gap is narrower than that between these edges, since other states lie between them."]}, "no_result": {"HSE06": "It wasn't run in this cell."}, "agreement": "The methods agree on the number of free carriers. At the undoped lattice the gap changes by no more than 0.01 eV in r²SCAN and LAK."}, "run_times": ["PBEsol relaxation of a doped cell in VASP, 6 runs (64 atoms): 212 to 551 s each on 8 vCPUs (AMD EPYC).", "r²SCAN relaxation of a doped cell in VASP, 7 runs (64 to 216 atoms): 1,095 to 14,361 s each on 32 vCPUs (AMD EPYC, Intel Xeon).", "r²SCAN relaxation of a doped cell in VASP (64 atoms): 683 s on 16 vCPUs (AMD EPYC).", "r²SCAN bands of the doped cell in VASP (216 atoms): 12,823 s on 32 vCPUs (AMD EPYC).", "r²SCAN bands of the undoped cell in VASP (216 atoms): 2,118 s on 32 vCPUs (AMD EPYC).", "TASK bands of the doped cell in VASP (216 atoms): 14,074 s on 32 vCPUs (AMD EPYC).", "TASK bands of the undoped cell in VASP (216 atoms): 2,529 s on 32 vCPUs (AMD EPYC).", "LAK bands of the doped cell in VASP (216 atoms): 14,059 s on 32 vCPUs (AMD EPYC).", "LAK bands of the undoped cell in VASP (216 atoms): 3,214 s on 32 vCPUs (AMD EPYC).", "r²SCAN stress of the doped cell in VASP (216 atoms): 26,251 s on 32 vCPUs (Intel Xeon).", "r²SCAN stress of the undoped cell in VASP (216 atoms): 3,631 s on 32 vCPUs (AMD EPYC)."]}